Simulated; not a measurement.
{"formula": "Y2CuGa3", "space_group": "P3m1", "property": "optical response and colour of a metal", "method": {"name": "r²SCAN", "program": "dft", "known_error": "In our tests on 21 metals, its reflectance near 633 nm missed the measured one by 4 percentage points in the median, but by 19 to 28 in copper, TiN and AuAl₂, and in an earlier test by 38 in VN."}, "notes": ["The spectrum is that of independent particles, without local fields or spin–orbit coupling. The free electrons' damping isn't calculated, but taken as 0.1 eV. The transitions between bands are smeared by 0.1 eV, and their lifetimes, which would smooth peaks and dips, are left out.", "A reflectance is a flat surface's at normal incidence, and the colour is that of its mirror reflection in daylight. They and ε are means over polarisations. The film is free-standing and has that mean ε, and the sunlight is AM1.5G. The sphere is far smaller than the wavelength, and a value for a range is a mean over photon energy. The dip is the lowest clear local minimum from 390 to 750 nm, and its place is only rough.", "The lowest plasmon is taken as the first energy at which ε₁ rises through zero with an ε₂ under 2, or under 5 if that zero is sharp. The strongest peak of energy loss can lie far higher. Over 8 eV ε₁ often grazes zero, so the plasmon can be many eV wide, and another zero could have counted. Its energy hasn't been tested against measurement."], "structure": {"cell": {"a": 4.333, "c": 7.286}, "sites": [["Y", "1a", 0, 0, 0], ["Y", "1a", 0, 0, 0.4692], ["Cu", "1b", "1/3", "2/3", 0.2003], ["Ga", "1b", "1/3", "2/3", 0.7789], ["Ga", "1c", "2/3", "1/3", 0.2518], ["Ga", "1c", "2/3", "1/3", 0.6888]], "relaxed_in": "r²SCAN", "starting_structure": "a calculated one from the Materials Project"}, "values": {"unscreened_plasma_energy_of_free_electrons_eV": 2.51, "least_unscreened_plasma_energy_over_polarisations_eV": 1.4, "polarisation_of_plasmon_and_onset": "across c", "lowest_plasmon_eV": 13.85, "interband_onset_eV": null, "reflectance_percent": {"450 nm": 50, "550 nm": 59, "633 nm": 58, "650 nm": 56}, "permittivity_at_633_nm": {"ε1": 7.2, "ε2": 27}, "dip_in_reflectance": {"wavelength_nm": 400, "reflectance_percent": 45}, "interband_ε2": {"0.5 eV": 7.6, "0.75 eV": 16, "1 eV": 38, "1.25 eV": 35, "1.5 eV": 28, "2 eV": 28, "3 eV": 12, "5 eV": 9.8}, "colour_CIELAB": {"L*": 81, "a*": -3, "b*": 8, "C*": 8}, "sunlight_absorbed_by_an_opaque_piece_percent": 45, "daylight_through_a_10_nm_film_percent": 18, "width_of_hyperbolic_range_eV": 0.07, "absorption_of_a_small_sphere_in_water_um2_per_um3": {"400 to 700 nm": 14, "700 to 1350 nm": 4.1}, "mean_interband_ε2_from_800_to_2500_nm": 27}, "ground_state": {"method": "r²SCAN", "program": "dft", "energy_above_hull_meV_per_atom": 1, "magnetic_order": "none"}, "notes_on_the_results": {"notes": ["The free electrons' plasma energy is 2.51 eV (2.9 across c and 1.4 along c). The plasmon is given for light polarised across c, where the crystal conducts best. That polarisation's ε₁ first rises through zero at 0.52 eV, but with an ε₂ of 15 that is too damped to count as a plasmon. The lowest zero that is sharp, or has little loss, is the plasmon at 13.85 eV.", "Up to 8 eV, the mean ε₂ of the transitions between bands has a local peak of 39 at 1.1 eV. For light polarised across c, the ε₂ of the transitions between bands is already over 1 at 0.3 eV, the lowest energy that is looked at, so no onset is given. A clear window, in which it stays under 1 just above the plasmon, is looked for only where the plasmon lies under 5 eV.", "At 633 nm, by axis, ε is 18 + 24i across c and −15 + 32i along c. Depending on the polarisation, it reflects 52% across c and 70% along c, a contrast of 18 points.", "The absorption of a small sphere of it in water has no strong, clear peak between 0.5 and 5 eV, but rises to 55 μm² per μm³ by 5 eV. The sphere's plasmon needs ε₁ near −3.5 and a small ε₂.", "From 0.3 eV, the lowest energy that is looked at, to 0.37 eV the crystal is hyperbolic: ε₁ is negative for one polarisation and positive for another, and in both larger in size than ε₂. The loss matters least at 0.30 eV, where ε is −55 + 41i across c and 23 + 9.8i along c. Its upper end is set by the negative ε₁, and just beyond it ε is −25 + 25i across c."]}, "run_times": {"this_property": ["r²SCAN single point with independent-particle optics (6 atoms, 600 k-points, 86 bands, k·p interpolation between the k-points): 61 s on 4 vCPUs (AMD EPYC)."]}}